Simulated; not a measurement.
{"formula": "Ti5Ta4Nb", "space_group": "C2/m", "property": "orbital make-up of the electronic states", "method": {"name": "r²SCAN, with Löwdin's projections of the states", "program": "our DFT code", "known_error": "In our tests on 61 crystals, our DFT code and VASP agreed within 0.05 eV on a centre and 1 point on a share nine times in ten, but another choice of orbitals often changes a share by 10 to 60% of itself, and typically moves a centre by 0.1 eV, or by 0.3 for an early metal's d and 0.7 for a metal's p."}, "notes": ["Our DFT code projects the states on free atoms' orbitals, made orthogonal by Löwdin's method, and our own script averages over energy, so counts and shares are approximate.", "A shell's centre is the mean energy of the middle 80% of its filled states, over all its element's atoms, and its marks are the means around their 10% and 90% points. Its count includes its share of the bonds, so a formally empty shell has one too.", "Energies are from the Fermi level, and states are counted down to −17 eV. A shell may have gaps between its marks, so its centre is a mean and needn't be a level. Weight in a distant band can pull a mark far out, and the centre too.", "Densities of states are of both spins, and are converged to about 5%, except beside narrow peaks and in dips. Those at the Fermi level are averaged over about 0.1 eV, so beside a steep edge they take in its tail.", "The rest of the states lies in shells that aren't named, such as most elements' outer s, or in no orbital, as between the atoms. Most metals' empty p shells aren't projected on, so their neighbours' counts and shares take in part of that weight.", "These states are calculated without spin–orbit coupling, which would split Ta 5d.", "The remaining notes are on the crystal's structure and ground state.", "r²SCAN can give a metal moments that are too large, or that the real one lacks, and can choose the wrong order."], "caution": "The crystal's structure or ground state is in some doubt; see the notes after the results.", "structure": {"cell": {"a": 16.562, "b": 3.3, "c": 6.588, "beta": 100.65}, "sites": [["Ti", "2a", 0, 0, 0], ["Ti", "4i", 0.196, 0, 0.084], ["Ti", "4i", 0.3973, 0, 0.6937], ["Ta", "4i", 0.2031, 0, 0.6077], ["Ta", "4i", 0.4027, 0, 0.2155], ["Nb", "2c", 0, 0, 0.5]], "relaxed_in": "r²SCAN", "starting_structure": "a calculated one from the Alexandria database"}, "values": {"filled_shells": {"Ti 3d": {"electrons_per_atom": 2.9, "centre_eV": -1.15, "lower_mark_eV": -2.9, "upper_mark_eV": -0.2}, "Ta 5d": {"electrons_per_atom": 4.1, "centre_eV": -1.65, "lower_mark_eV": -3.3, "upper_mark_eV": -0.4}, "Nb 4d": {"electrons_per_atom": 4.5, "centre_eV": -1.69, "lower_mark_eV": -3.3, "upper_mark_eV": -0.4}}, "states_at_the_fermi_level_per_eV_per_atom": 1.42, "mean_states_per_eV_per_atom_in_ranges_from_the_fermi_level": {"−1.5 to 0 eV": 1.51, "−0.3 to 0 eV": 1.5, "0 to 0.3 eV": 1.33, "0 to 1.5 eV": 0.93}, "shares_at_the_fermi_level_percent": {"Ti 3d": 49, "Ta 5d": 28, "Nb 4d": 7, "the rest": 15}, "states_at_the_fermi_level_per_eV_per_atom_of_its_element": {"Ti 3d": 1.38, "Ta 5d": 1.0, "Nb 4d": 1.05}}, "ground_state": {"method": "r²SCAN", "program": "our DFT code", "energy_above_hull_meV_per_atom": 74, "magnetic_order": "antiferromagnetic"}, "notes_on_the_results": {"notes": ["Within 1.5 eV of the Fermi level the density of states, per eV and atom and averaged over about 0.1 eV, is highest (1.73) at −0.65 eV. It stays above half of that from −1.38 to +0.93 eV. Within 1.5 eV of the Fermi level it is lowest (0.37) at +1.30 eV.", "The remaining notes are on the crystal's structure and ground state.", "In its magnetic order, a distortion strains the crystal by up to 0.3% and shifts atoms by up to 0.02 Å, which is averaged out in the structure that is given."]}, "run_times": {"this_property": ["Our DFT code, r²SCAN single point with density of states (20 atoms, 180 k-points, 880-point k-mesh for the density of states, spin-polarised): 4.4 min on 16 vCPUs (AMD EPYC)."]}}